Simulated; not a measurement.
{"formula": "Ca8AuSb5", "space_group": "I-4", "property": "refractive index and optical absorption", "method": {"name": "r²SCAN+rVV10 by independent particles, moved to HSE06's gap, without excitons, local fields, phonons or spin–orbit coupling", "program": "dft", "known_error": "In our tests on 54 crystals with direct gaps over 1.2 eV, it missed the refractive index measured below the gap by 3% on average, while Abbe numbers were about a quarter too high, and absorption near the edge was often only half the measured."}, "notes": ["If p, d or f levels of Au and Sb form a band edge, spin–orbit coupling mixes them, which can brighten a weak or forbidden transition, though not one that parity forbids.", "The onsets share the error of HSE06's gap. In our tests on 150 semiconductors to which it gave 1 to 4 eV, HSE06 missed the measured gap by 0.3 eV on average, and was up to about 1 eV too narrow in ionic ones.", "Coordinates of k are in the reciprocal axes of the conventional cell.", "The remaining notes are on the crystal's structure and ground state.", "Without spin–orbit coupling, a narrow gap in r²SCAN+rVV10 of a compound of Sb, Te, Hg or Tl can be too wide as well as too narrow.", "With spin–orbit coupling a gap in r²SCAN+rVV10 is usually too narrow, so it needn't be nearer the real one than the gap without."], "caution": "Some of these results are doubtful; see the notes after them.", "values": {"refractive_index_at_long_wavelengths": 3.38, "electronic_permittivity": 11.4, "refractive_index_at_589_nm": 3.67, "refractive_index_at_589_nm_by_polarisation": {"across c": 3.86, "along c": 3.3}, "birefringence_at_long_wavelengths": 0.111, "birefringence_at_589_nm": 0.557, "abbe_number": null, "onset_of_direct_absorption_at_1_per_μm_eV": 1.35, "onset_above_band_gap_eV": 0.27, "onset_of_direct_absorption_at_10_per_μm_eV": 1.64, "direct_absorption_at_589_nm_per_μm": 32, "efficiency_of_an_ideal_solar_cell_0.5_μm_thick_by_direct_absorption_percent": 24.8}, "structure": {"cell": {"a": 9.39, "c": 9.395}, "sites": [["Ca", "8g", 0.0724, 0.329, 0.9525], ["Ca", "8g", 0.077, 0.1813, 0.3133], ["Au", "2a", 0, 0, 0], ["Sb", "2c", 0, 0.5, 0.25], ["Sb", "8g", 0.1317, 0.2506, 0.6328]], "relaxed_in": "r²SCAN+rVV10", "starting_structure": "a guess, made by putting other elements into another crystal's structure, and relaxing or resizing it with learned potentials"}, "ground_state": {"method": "r²SCAN+rVV10", "program": "dft", "energy_above_hull_meV_per_atom": 22, "magnetic_order": "none"}, "notes_on_the_results": {"notes": ["Every transition is moved up by 0.25 eV, which makes the least direct gap 1.35 eV, as in HSE06. The band gap in HSE06 is 1.08 eV, and without phonons nothing is absorbed between the two.", "The transition across r²SCAN+rVV10's least direct gap, at a point near k = (0.09, 0.53, 0.01), is weak: its Kane energy 2|p|²/m is 0.04 eV, as a mean over polarisations. The first transition at that point whose mean Kane energy is 1 eV or more lies 1.11 eV higher.", "The polarisations' onsets lie close together: their spread, from where one reaches 1 per μm to where all do, is 0.01 eV.", "Up to 8 eV, the mean ε₂, smoothed by 0.1 eV, has peaks of 16 at 2.8 eV and 8.3 at 4.9 eV.", "Light of 589 nm lies above the direct gap, so the index there is the real part of a complex one, which we haven't tested and which can change fast with the wavelength. The mean index doesn't rise from 656 nm to 486, where it is 4.32 and 4.04, so it has no Abbe number.", "Sunlight (AM1.5G) offers 44.7 mA/cm² above the band gap of 1.08 eV, of which a film 500 nm thick on a mirror, with no reflection at its front, absorbs 34.6 by direct transitions. With only the radiative loss of a perfect absorber with that gap, a film's efficiency would be 24.8%.", "Spin–orbit coupling, which is left out, narrows the least direct gap by 0.31 eV, and may move the onsets by as much. A solar cell's efficiency could be far from this one."]}, "run_times": {"this_property": ["HSE06 single point with band energies (14 atoms, 32 k-points, bands at 4 k-points): 43 s on 16 vCPUs (AMD EPYC).", "r²SCAN+rVV10 single point with independent-particle optics (14 atoms, 96 k-points, 48-point k-mesh for the optics, 200 bands, k·p interpolation between the k-points): 2.3 min on 4 vCPUs (AMD EPYC).", "r²SCAN+rVV10 single point with independent-particle optics (14 atoms, 96 k-points, 1 k-point for the optics, 63 empty bands): 96 s on 4 vCPUs (AMD EPYC).", "Together these used 27 vCPU-minutes."]}}